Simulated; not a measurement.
{"material": "amorphous Nd₀.₆Al₀.₄O₁.₅ on InAlAs₂", "family": "amorphous insulators on silicon, germanium and other cubic channels", "design": {"channel": "InAlAs2", "host": "Nd", "guest": "Al", "share": 0.4, "nitrogen": 0}, "what": "one periodic stack of amorphous Nd₀.₆Al₀.₄O₁.₅ and InAlAs₂(001), with two interfaces", "formula": "Al47In24Nd35As40O99", "method": "A stack is periodic, with two abrupt interfaces on InAlAs₂(001), and has no native oxide, interlayer, hydrogen or fixed charge. Both of the channel's faces end in Al and In. The insulator has just enough extra anions to take the electrons of the faces' cut bonds. The channel is an unstrained, ordered cell of eight atoms, and not a random alloy. The insulator was melted and quenched between the faces by the learned potential PET-MAD, with every mass set to 25 u, under restraints that keep the channel whole, its back bonds free of anions, the anions apart and the film unpolarised. Then r²SCAN relaxed it for up to about eight steps at one k-point, with the channel's inner planes held, and lined up the two sides by the potentials at their atoms. The insulator's edges are medians over 6 cells of the glass alone, which PET-MAD quenched and r²SCAN relaxed. They are from PBE0 with 1/ε∞ of exact exchange, in one snapshot of PET-MAD's zero-point and 300 K vibrations. The channel's edges are HSE06's at r²SCAN's lattice, with the valence edge raised as spin–orbit coupling raises r²SCAN's. The code is our DFT code, but for the channel's lattice and spin–orbit shift and the glass's ε∞, which are VASP's.", "check_against_measurements": {"summary": "This method failed its check, against internal photoemission from one group on 12 channels and photoemission from seven groups on silicon. Between channels, a change in the insulator's conduction edge over the channel's valence edge was 0.68 eV off (root mean square), where 0.5 was allowed and predicting no change gives 0.70. A change of insulator was 0.69 eV off for electrons, against 0.64, and 0.87 for holes, against 0.92. Without silica, both were about twice as far off as predicting no change. Against internal photoemission, the conduction edges of insulators other than silica lay 0.5 eV too low on silicon, on average, and 0.5 eV too high on germanium. Barriers for holes were 0.7 eV too high on average, and Al₂O₃'s and HfO₂'s on silicon 0.9 to 2.3 eV too high. Nine of the alloy channels weren't compared, SiGe among them. The channel's gap, which the barrier for electrons subtracts, is unchecked, as are the density, the permittivity and the bonds.", "properties": {}}, "known_limit": "Where our DFT code holds a lanthanide's 4f shell in the core, it uses pslibrary's PAW files with an added f projector. That projector was set by agreement with VASP, so a repeat in VASP isn't wholly independent.", "caveats": ["The potential feels no long-range field, and it sets where the ions near the interface end up, and so the interface's dipole. Melting eight pairs again in r²SCAN moved their mean barriers by up to 0.7 eV, and the standard errors leave that out.", "A stack has a gap if r²SCAN gives it over 0.3 eV at its one k-point. The others are averaged in, and the mean is unsound if they are the majority.", "The learned potential treated Nd as La. DFT has Nd with its 4f shell in the core, so the edges leave out any 4f levels.", "By our own rule, a cell is partly crystallised if its cations' strongest Bragg peak is over half a perfect crystal's. Glassy ones have 0.15 to 0.4 of it, and some lie between.", "The hybrid's gaps of these glasses can miss those of real films by about 2 eV either way. Silica's is 9.9 eV against a measured 8.9 (Afanas'ev and Stesmans, 2000)."], "this_stack": {"electron_barrier_ev": 1.745, "hole_barrier_ev": 2.72, "r2scan_gap_at_one_k_point_ev": 1.912}, "mean_of_all_stacks": {"electron_barrier_ev": 1.884, "hole_barrier_ev": 2.581, "percent_with_a_gap": 100.0}, "partly_crystallised": false, "strongest_bragg_peak_of_the_cations": 0.245, "mean_atom_of_the_channel_faces": {"bonds_to_insulator_anions": 2.062, "bonds_to_insulator_cations": 0.062, "bonds_along_the_face": 0.0, "share_with_under_four_bonds": 0.062}, "largest_force_left_ev_angstrom": 0.077, "quench_ps": 14.1, "structure_from_learned_potential": {"lattice_angstrom": [[11.771, 0.0, 0.0], [0.0, 11.771, 0.0], [0.0, 0.0, 33.625]], "sites_fractional": [["Al", 0.9844, 0.9768, 0.4312], ["In", 0.2781, 0.2707, 0.423], ["Al", 0.9235, 0.5377, 0.4504], ["In", 0.2678, 0.7665, 0.4452], ["Al", 0.4707, 0.9846, 0.4409], ["In", 0.7727, 0.2662, 0.4363], ["Al", 0.4762, 0.4852, 0.4337], ["In", 0.7739, 0.7566, 0.4329], ["As", 0.1044, 0.3777, 0.3957], ["As", 0.3979, 0.1179, 0.3901], ["As", 0.1213, 0.8635, 0.3944], ["As", 0.3764, 0.6293, 0.3949], ["As", 0.6168, 0.3742, 0.3942], ["As", 0.8875, 0.1264, 0.3923], ["As", 0.6051, 0.8678, 0.3993], ["As", 0.8898, 0.6252, 0.3864], ["Al", 0.0043, 0.252, 0.3495], ["In", 0.2484, 0.998, 0.3498], ["Al", 0.0062, 0.7515, 0.3478], ["In", 0.2429, 0.4983, 0.3509], ["Al", 0.5058, 0.2513, 0.3485], ["In", 0.7423, 0.9965, 0.3523], ["Al", 0.4983, 0.7487, 0.3509], ["In", 0.7471, 0.498, 0.3484], ["As", 0.1142, 0.125, 0.3063], ["As", 0.3858, 0.375, 0.3063], ["As", 0.1142, 0.625, 0.3063], ["As", 0.3858, 0.875, 0.3063], ["As", 0.6142, 0.125, 0.3063], ["As", 0.8858, 0.375, 0.3063], ["As", 0.6142, 0.625, 0.3063], ["As", 0.8858, 0.875, 0.3063], ["Al", 0.0, 0.0, 0.2625], ["In", 0.25, 0.25, 0.2625], ["Al", 0.0, 0.5, 0.2625], ["In", 0.25, 0.75, 0.2625], ["Al", 0.5, 0.0, 0.2625], ["In", 0.75, 0.25, 0.2625], ["Al", 0.5, 0.5, 0.2625], ["In", 0.75, 0.75, 0.2625], ["As", 0.1142, 0.375, 0.2188], ["As", 0.3858, 0.125, 0.2188], ["As", 0.1142, 0.875, 0.2188], ["As", 0.3858, 0.625, 0.2188], ["As", 0.6142, 0.375, 0.2188], ["As", 0.8858, 0.125, 0.2188], ["As", 0.6142, 0.875, 0.2188], ["As", 0.8858, 0.625, 0.2188], ["Al", 0.0, 0.25, 0.175], ["In", 0.25, 0.0, 0.175], ["Al", 0.0, 0.75, 0.175], ["In", 0.25, 0.5, 0.175], ["Al", 0.5, 0.25, 0.175], ["In", 0.75, 0.0, 0.175], ["Al", 0.5, 0.75, 0.175], ["In", 0.75, 0.5, 0.175], ["As", 0.1142, 0.125, 0.1313], ["As", 0.3858, 0.375, 0.1313], ["As", 0.1142, 0.625, 0.1313], ["As", 0.3858, 0.875, 0.1313], ["As", 0.6142, 0.125, 0.1313], ["As", 0.8858, 0.375, 0.1313], ["As", 0.6142, 0.625, 0.1313], ["As", 0.8858, 0.875, 0.1313], ["Al", 0.9972, 0.002, 0.0877], ["In", 0.2544, 0.2464, 0.0861], ["Al", 0.0084, 0.4944, 0.0881], ["In", 0.2596, 0.7422, 0.0888], ["Al", 0.5005, 0.9994, 0.0879], ["In", 0.7585, 0.2447, 0.0863], ["Al", 0.4998, 0.4998, 0.0863], ["In", 0.7534, 0.7505, 0.088], ["As", 0.1276, 0.3851, 0.0393], ["As", 0.3981, 0.1249, 0.0419], ["As", 0.1047, 0.8595, 0.0489], ["As", 0.4062, 0.6396, 0.0406], ["As", 0.6226, 0.3753, 0.0442], ["As", 0.9054, 0.1332, 0.0389], ["As", 0.6283, 0.886, 0.0448], ["As", 0.9062, 0.6328, 0.0471], ["Al", 0.9961, 0.2844, 0.9916], ["In", 0.2503, 0.9833, 0.0166], ["Al", 0.0202, 0.7399, 0.9971], ["In", 0.2374, 0.552, 0.0008], ["Al", 0.585, 0.2701, 0.9815], ["In", 0.7483, 0.0256, 1.0], ["Al", 0.5535, 0.7524, 0.9958], ["In", 0.7643, 0.5127, 0.0101], ["O", 0.8131, 0.1166, 0.8163], ["Nd", 0.3928, 0.7165, 0.9067], ["O", 0.8423, 0.8643, 0.6229], ["Al", 0.8555, 0.8651, 0.9253], ["Nd", 0.2814, 0.2167, 0.9601], ["O", 0.5143, 0.3952, 0.5454], ["O", 0.6854, 0.2548, 0.4905], ["Al", 0.2367, 0.4832, 0.9109], ["Nd", 0.4018, 0.5606, 0.5276], ["O", 0.3563, 0.9135, 0.4633], ["O", 0.26, 0.5809, 0.8727], ["Al", 0.1595, 0.4037, 0.5822], ["Nd", 0.4123, 0.0296, 0.7203], ["O", 0.1665, 0.7385, 0.5838], ["Al", 0.541, 0.7676, 0.7372], ["O", 0.1359, 0.8912, 0.8243], ["O", 0.1957, 0.1494, 0.6552], ["O", 0.4289, 0.6709, 0.7196], ["O", 0.0749, 0.2874, 0.5631], ["O", 0.6189, 0.5893, 0.5537], ["O", 0.7119, 0.087, 0.7262], ["O", 0.2078, 0.0232, 0.9601], ["Nd", 0.7354, 0.9293, 0.6769], ["Nd", 0.6208, 0.2448, 0.6984], ["Al", 0.4022, 0.2948, 0.7634], ["O", 0.7374, 0.1401, 0.6418], ["O", 0.617, 0.1275, 0.9752], ["Al", 0.6145, 0.1009, 0.6131], ["Nd", 0.5273, 0.9439, 0.5381], ["Al", 0.1514, 0.6415, 0.6245], ["O", 0.564, 0.8483, 0.6935], ["Nd", 0.3924, 0.2054, 0.8557], ["O", 0.532, 0.5557, 0.4745], ["O", 0.9342, 0.7855, 0.9595], ["O", 0.7632, 0.3566, 0.5546], ["Al", 0.9983, 0.1598, 0.5713], ["O", 0.8735, 0.3989, 0.4615], ["O", 0.1222, 0.6615, 0.9723], ["O", 0.5899, 0.4946, 0.6954], ["Nd", 0.8883, 0.2054, 0.7558], ["O", 0.9462, 0.7986, 0.5514], ["O", 0.3394, 0.9041, 0.6622], ["O", 0.8672, 0.8469, 0.7168], ["O", 0.6635, 0.3468, 0.9438], ["O", 0.7228, 0.8884, 0.8209], ["Nd", 0.6261, 0.0437, 0.7945], ["O", 0.9658, 0.1208, 0.6212], ["O", 0.8056, 0.3167, 0.6949], ["Al", 0.8669, 0.2151, 0.6508], ["O", 0.0893, 0.5288, 0.599], ["Al", 0.2791, 0.7879, 0.5536], ["Nd", 0.468, 0.7642, 0.635], ["O", 0.03, 0.4673, 0.6902], ["O", 0.4179, 0.7391, 0.5624], ["Nd", 0.7104, 0.2777, 0.8495], ["Nd", 0.1817, 0.1159, 0.7859], ["O", 0.7829, 0.7485, 0.9013], ["Al", 0.9193, 0.5673, 0.8153], ["Nd", 0.4688, 0.2389, 0.5054], ["O", 0.2655, 0.9395, 0.7445], ["Nd", 0.3371, 0.0761, 0.6144], ["O", 0.8961, 0.3534, 0.6273], ["O", 0.8249, 0.63, 0.4764], ["O", 0.3921, 0.1172, 0.9172], ["Nd", 0.1706, 0.3231, 0.6997], ["Al", 0.1046, 0.7642, 0.798], ["O", 0.4471, 0.6948, 0.836], ["O", 0.81, 0.5348, 0.9336], ["O", 0.0514, 0.5383, 0.4762], ["O", 0.2848, 0.3451, 0.9007], ["O", 0.3096, 0.2118, 0.7321], ["O", 0.351, 0.4465, 0.6896], ["Nd", 0.9526, 0.6574, 0.7116], ["Nd", 0.715, 0.4966, 0.7594], ["O", 0.0434, 0.0307, 0.4742], ["O", 0.1555, 0.1411, 0.8575], ["O", 0.2115, 0.457, 0.5356], ["Al", 0.9934, 0.9197, 0.7281], ["O", 0.0509, 0.9641, 0.6816], ["O", 0.9909, 0.0236, 0.7646], ["Al", 0.5748, 0.4754, 0.5847], ["O", 0.3777, 0.0642, 0.8051], ["Nd", 0.0521, 0.3088, 0.8826], ["Nd", 0.8841, 0.9579, 0.5167], ["Nd", 0.7562, 0.7323, 0.5775], ["O", 0.8731, 0.1536, 0.5418], ["O", 0.3299, 0.5408, 0.9467], ["O", 0.9889, 0.4878, 0.8517], ["Al", 0.8203, 0.4361, 0.5922], ["Al", 0.7395, 0.2192, 0.5384], ["Nd", 0.0916, 0.349, 0.4919], ["O", 0.4967, 0.823, 0.9549], ["O", 0.0681, 0.7981, 0.7469], ["O", 0.5068, 0.1504, 0.6469], ["O", 0.2389, 0.2189, 0.4824], ["Al", 0.4548, 0.5211, 0.716], ["O", 0.2559, 0.379, 0.62], ["O", 0.7358, 0.3194, 0.7826], ["O", 0.4502, 0.3158, 0.9685], ["Nd", 0.9065, 0.9431, 0.8267], ["O", 0.7054, 0.8735, 0.5311], ["Al", 0.807, 0.3828, 0.9366], ["Nd", 0.2166, 0.0373, 0.5082], ["Nd", 0.4982, 0.4389, 0.918], ["Nd", 0.3391, 0.5382, 0.8124], ["O", 0.6873, 0.4558, 0.6191], ["Al", 0.0608, 0.1016, 0.6635], ["O", 0.2324, 0.6918, 0.786], ["O", 0.6314, 0.1417, 0.5627], ["O", 0.6587, 0.6539, 0.98], ["O", 0.2386, 0.7277, 0.5064], ["O", 0.7697, 0.562, 0.8248], ["O", 0.5867, 0.1151, 0.8604], ["Nd", 0.3459, 0.8669, 0.8125], ["O", 0.0788, 0.2601, 0.7597], ["O", 0.5304, 0.0563, 0.4804], ["Nd", 0.5511, 0.01, 0.9226], ["O", 0.3881, 0.3829, 0.4548], ["O", 0.5678, 0.9555, 0.608], ["O", 0.0728, 0.2397, 0.9505], ["O", 0.6333, 0.679, 0.763], ["O", 0.3153, 0.3237, 0.8046], ["Nd", 0.025, 0.8836, 0.6107], ["O", 0.0787, 0.724, 0.6595], ["O", 0.3806, 0.1268, 0.5495], ["O", 0.8128, 0.547, 0.679], ["O", 0.0664, 0.0321, 0.5579], ["O", 0.651, 0.6885, 0.6385], ["O", 0.9782, 0.1998, 0.6884], ["O", 0.5028, 0.8861, 0.7673], ["O", 0.8757, 0.3665, 0.9823], ["O", 0.4598, 0.4396, 0.7595], ["O", 0.9114, 0.5392, 0.7639], ["Nd", 0.9911, 0.621, 0.9054], ["Al", 0.3411, 0.4863, 0.6397], ["O", 0.7516, 0.9572, 0.9429], ["Nd", 0.2414, 0.779, 0.7065], ["O", 0.4603, 0.5238, 0.6122], ["O", 0.5193, 0.202, 0.7553], ["O", 0.3353, 0.8838, 0.8826], ["O", 0.0942, 0.4704, 0.9225], ["Nd", 0.0414, 0.6315, 0.5368], ["Al", 0.6754, 0.5555, 0.6588], ["Al", 0.7077, 0.6468, 0.9297], ["O", 0.8577, 0.3102, 0.8957], ["O", 0.866, 0.5591, 0.5681], ["O", 0.9586, 0.9225, 0.8927], ["O", 0.5835, 0.6211, 0.902], ["Al", 0.8975, 0.4228, 0.6754], ["O", 0.5287, 0.362, 0.8581], ["O", 0.8743, 0.893, 0.4505], ["Nd", 0.7036, 0.4849, 0.5024], ["Nd", 0.1598, 0.9777, 0.8963], ["Nd", 0.6518, 0.7128, 0.8357], ["O", 0.2942, 0.9309, 0.5625], ["O", 0.9839, 0.7052, 0.8218], ["O", 0.286, 0.6281, 0.645]]}, "structure_after_r2scan": {"lattice_angstrom": [[11.771, 0.0, 0.0], [0.0, 11.771, 0.0], [0.0, 0.0, 33.625]], "sites_fractional": [["Al", 0.9792, 0.973, 0.4346], ["In", 0.2717, 0.2624, 0.4252], ["Al", 0.9103, 0.5359, 0.4555], ["In", 0.2616, 0.7672, 0.4482], ["Al", 0.4591, 0.9876, 0.4442], ["In", 0.7633, 0.2664, 0.4387], ["Al", 0.4686, 0.4815, 0.4358], ["In", 0.7646, 0.7549, 0.4355], ["As", 0.1016, 0.3749, 0.3978], ["As", 0.3938, 0.1152, 0.3904], ["As", 0.1158, 0.8617, 0.3961], ["As", 0.3718, 0.6297, 0.3968], ["As", 0.6121, 0.3748, 0.3948], ["As", 0.8833, 0.1259, 0.3953], ["As", 0.5977, 0.8684, 0.4015], ["As", 0.8868, 0.6251, 0.3898], ["Al", 0.0016, 0.2499, 0.3509], ["In", 0.2443, 0.9942, 0.3504], ["Al", 0.0026, 0.7483, 0.3491], ["In", 0.2403, 0.4962, 0.3524], ["Al", 0.5034, 0.25, 0.3492], ["In", 0.7402, 0.9951, 0.3538], ["Al", 0.4957, 0.7469, 0.352], ["In", 0.747, 0.4982, 0.3497], ["As", 0.1142, 0.125, 0.3063], ["As", 0.3858, 0.375, 0.3063], ["As", 0.1142, 0.625, 0.3063], ["As", 0.3858, 0.875, 0.3063], ["As", 0.6142, 0.125, 0.3063], ["As", 0.8858, 0.375, 0.3063], ["As", 0.6142, 0.625, 0.3063], ["As", 0.8858, 0.875, 0.3063], ["Al", 0.0, 0.0, 0.2625], ["In", 0.25, 0.25, 0.2625], ["Al", 0.0, 0.5, 0.2625], ["In", 0.25, 0.75, 0.2625], ["Al", 0.5, 0.0, 0.2625], ["In", 0.75, 0.25, 0.2625], ["Al", 0.5, 0.5, 0.2625], ["In", 0.75, 0.75, 0.2625], ["As", 0.1142, 0.375, 0.2188], ["As", 0.3858, 0.125, 0.2188], ["As", 0.1142, 0.875, 0.2188], ["As", 0.3858, 0.625, 0.2188], ["As", 0.6142, 0.375, 0.2188], ["As", 0.8858, 0.125, 0.2188], ["As", 0.6142, 0.875, 0.2188], ["As", 0.8858, 0.625, 0.2188], ["Al", 0.0, 0.25, 0.175], ["In", 0.25, 0.0, 0.175], ["Al", 0.0, 0.75, 0.175], ["In", 0.25, 0.5, 0.175], ["Al", 0.5, 0.25, 0.175], ["In", 0.75, 0.0, 0.175], ["Al", 0.5, 0.75, 0.175], ["In", 0.75, 0.5, 0.175], ["As", 0.1142, 0.125, 0.1313], ["As", 0.3858, 0.375, 0.1313], ["As", 0.1142, 0.625, 0.1313], ["As", 0.3858, 0.875, 0.1313], ["As", 0.6142, 0.125, 0.1313], ["As", 0.8858, 0.375, 0.1313], ["As", 0.6142, 0.625, 0.1313], ["As", 0.8858, 0.875, 0.1313], ["Al", 0.9957, 0.0039, 0.0869], ["In", 0.2519, 0.2483, 0.0851], ["Al", 0.0051, 0.4972, 0.087], ["In", 0.2571, 0.745, 0.0878], ["Al", 0.4957, 0.0019, 0.0869], ["In", 0.7565, 0.2468, 0.0861], ["Al", 0.4969, 0.5027, 0.0857], ["In", 0.75, 0.7531, 0.0873], ["As", 0.1227, 0.3862, 0.0382], ["As", 0.3916, 0.1257, 0.0404], ["As", 0.1, 0.8598, 0.0477], ["As", 0.4023, 0.6419, 0.0391], ["As", 0.6166, 0.3749, 0.0448], ["As", 0.901, 0.1352, 0.0379], ["As", 0.6216, 0.8864, 0.0437], ["As", 0.8991, 0.6335, 0.0457], ["Al", 0.9888, 0.2888, 0.9904], ["In", 0.2412, 0.9861, 0.0131], ["Al", 0.0119, 0.7414, 0.9955], ["In", 0.2324, 0.554, 0.9991], ["Al", 0.5717, 0.2735, 0.9818], ["In", 0.7398, 0.0287, 0.9993], ["Al", 0.5467, 0.7578, 0.9926], ["In", 0.7557, 0.5121, 0.0089], ["O", 0.7986, 0.1159, 0.8151], ["Nd", 0.3831, 0.7167, 0.904], ["O", 0.8261, 0.8589, 0.6239], ["Al", 0.8436, 0.8645, 0.9237], ["Nd", 0.2718, 0.2171, 0.9561], ["O", 0.5078, 0.3922, 0.5464], ["O", 0.6701, 0.258, 0.4927], ["Al", 0.2316, 0.4831, 0.909], ["Nd", 0.3992, 0.5624, 0.5316], ["O", 0.3443, 0.917, 0.4675], ["O", 0.2658, 0.5739, 0.8703], ["Al", 0.147, 0.4045, 0.5849], ["Nd", 0.3856, 0.04, 0.7247], ["O", 0.1553, 0.746, 0.5854], ["Al", 0.524, 0.7692, 0.7394], ["O", 0.1152, 0.902, 0.8224], ["O", 0.1867, 0.1457, 0.6574], ["O", 0.4082, 0.6746, 0.7225], ["O", 0.06, 0.29, 0.5634], ["O", 0.6086, 0.5846, 0.5558], ["O", 0.6984, 0.0808, 0.728], ["O", 0.1905, 0.0306, 0.958], ["Nd", 0.7219, 0.9273, 0.6776], ["Nd", 0.6123, 0.2374, 0.7023], ["Al", 0.3883, 0.3007, 0.7655], ["O", 0.7244, 0.1367, 0.6448], ["O", 0.6102, 0.1324, 0.9738], ["Al", 0.5997, 0.1039, 0.6162], ["Nd", 0.5151, 0.9518, 0.5417], ["Al", 0.1464, 0.6481, 0.6258], ["O", 0.5628, 0.8352, 0.6946], ["Nd", 0.3861, 0.2082, 0.855], ["O", 0.5213, 0.5502, 0.4774], ["O", 0.928, 0.7853, 0.9568], ["O", 0.7552, 0.3534, 0.5568], ["Al", 0.9854, 0.1588, 0.5716], ["O", 0.861, 0.3972, 0.4656], ["O", 0.1141, 0.6613, 0.9717], ["O", 0.5764, 0.5033, 0.697], ["Nd", 0.8747, 0.2032, 0.7554], ["O", 0.9329, 0.7978, 0.5529], ["O", 0.3325, 0.9072, 0.6666], ["O", 0.8524, 0.8429, 0.7157], ["O", 0.65, 0.3579, 0.9462], ["O", 0.7104, 0.8844, 0.82], ["Nd", 0.6156, 0.0367, 0.7938], ["O", 0.9522, 0.1231, 0.6217], ["O", 0.7932, 0.313, 0.6964], ["Al", 0.8542, 0.2153, 0.6522], ["O", 0.0827, 0.5355, 0.5999], ["Al", 0.2736, 0.7873, 0.5559], ["Nd", 0.4579, 0.7673, 0.6375], ["O", 0.0173, 0.4672, 0.6923], ["O", 0.4115, 0.7374, 0.5665], ["Nd", 0.7009, 0.2726, 0.8463], ["Nd", 0.158, 0.1131, 0.7877], ["O", 0.7703, 0.7478, 0.9001], ["Al", 0.9059, 0.5749, 0.8155], ["Nd", 0.4534, 0.2403, 0.5085], ["O", 0.2391, 0.9451, 0.747], ["Nd", 0.331, 0.0698, 0.6181], ["O", 0.8847, 0.3547, 0.6294], ["O", 0.8057, 0.6257, 0.4791], ["O", 0.3833, 0.1157, 0.9155], ["Nd", 0.1546, 0.3191, 0.7005], ["Al", 0.0881, 0.7706, 0.7979], ["O", 0.4383, 0.7095, 0.8362], ["O", 0.8019, 0.5357, 0.9319], ["O", 0.0371, 0.5395, 0.482], ["O", 0.2827, 0.3443, 0.9014], ["O", 0.2905, 0.2166, 0.7362], ["O", 0.3337, 0.4494, 0.693], ["Nd", 0.9424, 0.659, 0.7091], ["Nd", 0.7076, 0.5047, 0.7587], ["O", 0.0397, 0.0191, 0.4784], ["O", 0.1282, 0.1476, 0.8572], ["O", 0.2098, 0.4536, 0.5392], ["Al", 0.9777, 0.9174, 0.7271], ["O", 0.0331, 0.9629, 0.6803], ["O", 0.9726, 0.0214, 0.7638], ["Al", 0.5638, 0.471, 0.5867], ["O", 0.3503, 0.0676, 0.8071], ["Nd", 0.0359, 0.3147, 0.8829], ["Nd", 0.8746, 0.9535, 0.5187], ["Nd", 0.7443, 0.7307, 0.5771], ["O", 0.8591, 0.146, 0.5423], ["O", 0.3234, 0.5467, 0.9445], ["O", 0.9732, 0.4924, 0.8518], ["Al", 0.8097, 0.4363, 0.5938], ["Al", 0.7267, 0.2173, 0.5399], ["Nd", 0.0952, 0.3549, 0.4955], ["O", 0.4915, 0.8279, 0.951], ["O", 0.0515, 0.7952, 0.7463], ["O", 0.4941, 0.1537, 0.6511], ["O", 0.2353, 0.2165, 0.4856], ["Al", 0.4411, 0.5248, 0.7176], ["O", 0.2322, 0.3799, 0.6259], ["O", 0.7269, 0.3238, 0.7806], ["O", 0.4369, 0.3178, 0.9692], ["Nd", 0.8913, 0.945, 0.8256], ["O", 0.6923, 0.8769, 0.5343], ["Al", 0.7933, 0.3833, 0.9353], ["Nd", 0.2104, 0.038, 0.5129], ["Nd", 0.4856, 0.4362, 0.9172], ["Nd", 0.3343, 0.5523, 0.8093], ["O", 0.6763, 0.4535, 0.6211], ["Al", 0.049, 0.1014, 0.6634], ["O", 0.2192, 0.702, 0.7871], ["O", 0.6182, 0.1413, 0.5654], ["O", 0.6513, 0.6565, 0.9786], ["O", 0.237, 0.7213, 0.5095], ["O", 0.7565, 0.5633, 0.8241], ["O", 0.5755, 0.1088, 0.8583], ["Nd", 0.3251, 0.8717, 0.8131], ["O", 0.0595, 0.2609, 0.7609], ["O", 0.5154, 0.0609, 0.484], ["Nd", 0.5465, 0.0169, 0.9218], ["O", 0.3838, 0.3744, 0.4559], ["O", 0.5436, 0.961, 0.6113], ["O", 0.0648, 0.2478, 0.9488], ["O", 0.6083, 0.6762, 0.767], ["O", 0.3094, 0.337, 0.8078], ["Nd", 0.0081, 0.8826, 0.6123], ["O", 0.0733, 0.7291, 0.6611], ["O", 0.3668, 0.1305, 0.554], ["O", 0.7978, 0.5458, 0.6828], ["O", 0.0584, 0.0305, 0.5614], ["O", 0.6376, 0.6857, 0.6363], ["O", 0.9678, 0.1995, 0.6891], ["O", 0.4819, 0.894, 0.7664], ["O", 0.8663, 0.3674, 0.9805], ["O", 0.4508, 0.4436, 0.7611], ["O", 0.899, 0.5561, 0.7637], ["Nd", 0.9752, 0.6196, 0.9056], ["Al", 0.3261, 0.4854, 0.6424], ["O", 0.7416, 0.9567, 0.9428], ["Nd", 0.2292, 0.7847, 0.7086], ["O", 0.4425, 0.5122, 0.612], ["O", 0.502, 0.2004, 0.7575], ["O", 0.2978, 0.8739, 0.8816], ["O", 0.0894, 0.4738, 0.9206], ["Nd", 0.0301, 0.6335, 0.5411], ["Al", 0.6636, 0.5571, 0.6596], ["Al", 0.6955, 0.6449, 0.928], ["O", 0.841, 0.3088, 0.8942], ["O", 0.8569, 0.5607, 0.571], ["O", 0.9434, 0.9271, 0.891], ["O", 0.5706, 0.6167, 0.901], ["Al", 0.8848, 0.4219, 0.6779], ["O", 0.5261, 0.3511, 0.8602], ["O", 0.8662, 0.8909, 0.4535], ["Nd", 0.6893, 0.4774, 0.5049], ["Nd", 0.1386, 0.9829, 0.8941], ["Nd", 0.6403, 0.7108, 0.8359], ["O", 0.2945, 0.93, 0.5644], ["O", 0.9715, 0.7121, 0.8244], ["O", 0.2812, 0.6328, 0.6463]]}, "definitions": "The barrier for holes is the channel's valence edge less the insulator's, and that for electrons is the insulator's conduction edge less the channel's. By our own rule, the glass's valence edge passes over one filled level for every 20 anions, which in oxides usually puts it 0.2 to 0.7 eV under the highest, and with nitrogen can put it further. Its conduction edge passes over up to as many empty levels that are spread over fewer than ten atoms.", "run_times": ["r²SCAN and HSE06 on the channel's crystal in our DFT code (8 atoms): 322 s on 16 vCPUs (Intel Xeon).", "melt, quench and vibrations of the glass with PET-MAD, 6 runs (100 atoms): 2,372 to 2,527 s each on 4 vCPUs (AMD EPYC).", "r²SCAN relaxation of the glass in our DFT code, 6 runs (100 atoms): 138 to 593 s each on 16 vCPUs (AMD EPYC, Intel Xeon).", "levels of the glass in our DFT code, once with HSE06 and twice with dielectric-dependent PBE0, 6 runs (100 atoms): 225 to 535 s each on 16 vCPUs (AMD EPYC, Intel Xeon).", "melt and quench of the insulator on the channel with PET-MAD, 10 runs (245 atoms): 503 to 3,992 s each on 16 vCPUs (AMD EPYC, Intel Xeon).", "r²SCAN relaxation of the stack in our DFT code, 10 runs (245 atoms): 330 to 932 s each on 16 vCPUs (Intel Xeon)."]}